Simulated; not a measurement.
{"formula": "Ba2Cr5S10", "space_group": "P-1", "property": "magnetic moments under pressure", "method": {"name": "r²SCAN, from cells of slightly less and more volume with the shape and atoms relaxed, at 0 K", "program": "dft", "known_error": "In our tests of r²SCAN on three strongly magnetic metals, the net moment's fall with pressure was within 12% of the measured one in two of them, but three times too small in YFe₂, and in 29 crystals whose d ln m/d ln V was 1 or more, another meta-GGA found no magnetic order in half, and typically differed by a factor of two in the rest."}, "notes": ["The remaining notes are on the crystal's structure and ground state.", "Without a U, r²SCAN can turn an insulating sulfide or selenide with moments into a metal, as r²SCAN did GaV₄S₈ in our tests, though most such metals had no gap in HSE06 either.", "r²SCAN can give a metal moments that are too large, or that the real one lacks, and can choose the wrong order."], "caution": "The crystal's structure or ground state is in some doubt; see the notes after the results.", "values": {"log_moment_slope_with_log_volume": 0.35, "hydrostatic_bulk_modulus_GPa": 55.1}, "structure": {"cell": {"a": 5.896, "b": 6.819, "c": 17.197, "alpha": 84.54, "beta": 87.45, "gamma": 90.07}, "sites": [["Ba", "2i", 0.1409, 0.1852, 0.2671], ["Ba", "2i", 0.2648, 0.7635, 0.9439], ["Cr", "2i", 0.0626, 0.2864, 0.8456], ["Cr", "2i", 0.2163, 0.3292, 0.6715], ["Cr", "2i", 0.2619, 0.3776, 0.4906], ["Cr", "2i", 0.2725, 0.876, 0.4982], ["Cr", "2i", 0.421, 0.7104, 0.1665], ["S", "2i", 0.0784, 0.1112, 0.573], ["S", "2i", 0.0867, 0.603, 0.5772], ["S", "2i", 0.149, 0.6852, 0.2731], ["S", "2i", 0.1856, 0.481, 0.1077], ["S", "2i", 0.1864, 0.968, 0.1074], ["S", "2i", 0.3169, 0.264, 0.9418], ["S", "2i", 0.3265, 0.0772, 0.7696], ["S", "2i", 0.3278, 0.5322, 0.7697], ["S", "2i", 0.4294, 0.1417, 0.416], ["S", "2i", 0.4443, 0.6485, 0.4172]], "relaxed_in": "r²SCAN", "starting_structure": "a calculated one from the Materials Project"}, "ground_state": {"method": "r²SCAN", "program": "dft", "energy_above_hull_meV_per_atom": 32, "magnetic_order": "antiferromagnetic", "kind_of_order_is_decided_in_this_method": false}, "notes_on_the_results": {"notes": ["With 2% less and more volume (steps of 0.02 in ln V), and the shape and atoms relaxed, in the same magnetic order, the pressure changes by +1.17 and −1.04 GPa, which is a bulk modulus of 55.1 GPa. Each 1% of volume changes a by 0.29%, b by 0.34% and c by 0.36%, and the angles too.", "The integral of the spin density's size, which is 0.95 μB per atom, changes by −0.72% when squeezed and by +0.69% when stretched, so d ln m/d ln V is 0.35.", "The remaining notes are on the crystal's structure and ground state.", "The magnetic order is undecided, since the lowest states are too close to rank with confidence.", "Against the structure on which the magnetic orders were first compared, the lowest one's relaxation strains the crystal by up to 1.2% and shifts atoms by up to 0.09 Å.", "The ground state's Fermi level lies about 0.3 eV below a gap of about 1.0 eV, with 4 holes between them for every 68 atoms."]}, "run_times": {"this_property": ["r²SCAN relaxation in a fixed cell, 11 runs (68 atoms, 72 k-points, spin-polarised): from 5.1 min (3 steps) to 11 min (6 steps) on 16 vCPUs (AMD EPYC), summing to 97 min."]}}